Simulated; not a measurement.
{"formula": "Ba2Zn2AsPO", "space_group": "Cm", "property": "spin–orbit splittings at the band edges", "method": {"name": "r²SCAN with spin–orbit coupling", "program": "dft", "known_error": "In our tests on 11 semiconductors with no atom heavier than tellurium, r²SCAN's split-off energies were typically 5% under the measured ones (in Carrier and Wei, arXiv:cond-mat/0403409), while its gaps are usually too narrow, and its spin splittings have had only one test against measurement (Sakano et al., arXiv:1205.3005)."}, "notes": ["The bands, and so the gap, were made self-consistent with spin–orbit coupling, with no atom moved.", "Coordinates of k are in the reciprocal axes of the conventional cell.", "The remaining notes are on the crystal's structure and ground state.", "The gap of an oxide of Zn, Cd, In or tetravalent Sn in r²SCAN is often half the real one."], "values": {"r²SCAN_gap_without_the_coupling_eV": 1.15, "r²SCAN_gap_with_the_coupling_eV": 1.12, "valence_top_at": "Γ", "conduction_bottom_at": "zone-boundary point k = (1, 0, 0)", "valence_spin_splitting_meV": 0, "valence_spin_splitting_coefficient_α_eV_Å": 0.09, "conduction_spin_splitting_meV": 0, "conduction_spin_splitting_coefficient_α_eV_Å": 0.05}, "structure": {"cell": {"a": 12.127, "b": 4.076, "c": 7.43, "beta": 122.44}, "sites": [["Ba", "2a", 0, 0, 0], ["Ba", "2a", 0.0906, 0, 0.5762], ["Zn", "2a", 0.3505, 0, 0.1974], ["Zn", "2a", 0.7364, 0, 0.3608], ["As", "2a", 0.355, 0, 0.5588], ["P", "2a", 0.7386, 0, 0.023], ["O", "2a", 0.5437, 0, 0.2831]], "relaxed_in": "r²SCAN", "starting_structure": "a calculated one from the Open Quantum Materials Database"}, "ground_state": {"method": "r²SCAN", "program": "dft", "energy_above_hull_meV_per_atom": 37, "magnetic_order": "none"}, "notes_on_the_results": {"notes": ["Without the coupling, neither edge is a threefold level that lies clear of the other bands, so no split-off energy is given.", "Spins at the valence edge: the band's two branches lie within 1 meV of each other. Near Γ they part by 2αk, with a linear coefficient α of 0.09 eV Å along [0 1 0] and next to nothing across it. The spins keep mostly to one axis, roughly along [1 0 −1]. Their component along it makes up 99% of their squared length, with each direction of k weighted by its splitting squared. Rashba's pattern makes up 53% of the spins' squared length, with the same weights.", "Spins at the conduction edge: the band's two branches lie within 1 meV of each other. Near the zone-boundary point k = (1, 0, 0) they part by 2αk, with a linear coefficient α of 0.05 eV Å along [0 1 0] and next to nothing across it. The spins keep mostly to one axis, roughly along [0 0 1]. Their component along it makes up 100% of their squared length, with each direction of k weighted by its splitting squared. Rashba's pattern makes up 46% of the spins' squared length, with the same weights."]}, "run_times": {"this_property": ["r²SCAN+SOC single point with band energies (7 atoms, 60 k-points, with a search for the band edges over many further k-points): 32 s on 16 vCPUs (AMD EPYC)."]}}